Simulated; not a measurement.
{"material": "amorphous SiO₂/largely crystalline HfO₂ with an oxide layer of 75% Te and 25% Dy", "family": "dipole layers between amorphous silica and largely crystalline hafnia", "design": {"dopant": "Te", "codopant": "Dy", "share": 25}, "added_cations_1e14_per_cm2": {"Dy": 1.81, "Te": 5.44}, "method": "Learned potentials made this structure. NEP89 quenched the two films, and PET-MAD relaxed them, and then, with every mass set to 25 u, melted the middle of the stack at 5000 K, held it at 3200 K for 4.5 ps, cooled it to 1400 K in 9 ps and then to 100 K, and relaxed it. r²SCAN in our DFT code at 500 eV (PAW, Γ point, dipole correction) then relaxed it for up to 12 steps, towards 0.12 eV/Å. Atoms tagged 0 stayed where the potentials put them, and those tagged 2 moved as one body. The undoped stacks' and crystalline oxides' values were calculated beforehand in our DFT code, with the same PAW files. A threshold shift is the vacuum step of a blank, which is the same stack with a layer of HfO₂, less this stack's. The learned potential is poor for open 4f shells, so it melted Y in place of Dy, and only the DFT relaxation tells the two apart. There Dy is trivalent, with its 4f electrons held in the core, so their levels are left out of the gap.", "check_against_measurements": "This method missed its check: for six elements, differences between mean shifts were 0.32 V off, where 0.25 was allowed and predicting no change gives 0.44. That supports a large change's direction, and not its size. The other quantities are unchecked. Measured with Dy alone, in other stacks: about −0.25 V from a 1 nm cap, of which an unknown share reached the interface (Van Elshocht et al., Journal of Vacuum Science and Technology B 27, 209, 2009). No measured shift was compared for Te.", "limits": "There is no silicon channel, gate metal or fixed charge, and the layer was put at the interface by hand. The potentials have no explicit long-range electrostatics. PET-MAD's energies favour large dipoles more than r²SCAN's do, so it probably exaggerates differences between layers. The slab's free faces can set its gap. The melt's height is fixed by an assumed volume for each oxide, which the added thickness mostly repeats.", "note": "This is one small glass. Its step scatters from glass to glass by 0.6 to 1.2 V, depending on the layer, so only the mean of many is a prediction. A state's shares are as our DFT code divides it among the atoms, and another division would give other shares.", "caution": "Some of these results are doubtful; see the notes after them.", "zero_of_the_shifts": "The blank only adds HfO₂ to HfO₂, which should shift nothing, yet its vacuum step lies 0.26 ± 0.05 V from that of the stack with no layer, for an unknown cause. So the zero of these shifts is unsure by about that much, and those from the blank were mostly more negative than the measured ones.", "threshold_shift_of_all_cells_V": {"mean": -0.775, "standard_error": 0.076, "cells": 127, "mean_from_the_stack_with_no_layer": -0.503}, "r2SCAN": {"vacuum_step_hafnia_less_silica_eV": -0.906, "slab_gap_eV": 2.779, "highest_filled_state_shares": {"Si": 0.0, "O": 0.78, "Hf": 0.04, "Te": 0.18, "Dy": 0.0}, "lowest_empty_state_shares": {"Si": 0.04, "O": 0.41, "Hf": 0.0, "Te": 0.55, "Dy": 0.0}, "threshold_shift_V": -1.236, "largest_force_left_eV_per_angstrom": 0.09, "dopants": {"Dy": {"effective_coordination_number": 5.62, "oxygen_bond_angstrom": 2.294, "share_of_its_oxygens_on_Si": 0.11, "share_of_its_oxygens_on_Hf": 0.56}, "Te": {"effective_coordination_number": 3.36, "oxygen_bond_angstrom": 1.928, "share_of_its_oxygens_on_Si": 0.26, "share_of_its_oxygens_on_Hf": 0.53}}, "Si_O_Si_bridges": 44, "oxygens_on_one_Si": 8, "O_O_bonds": 0}, "structure_from_the_learned_potentials": {"cell_angstrom": [10.5, 10.5, 30.0], "elements": "Si Si O O O Si O Si Si O O Si O O Si O O O O O O Si O O Si Si Si Si O O O Si O O O O Si O Si O O O O O Si O O O Si O O Si O Si O O Si O O O Si O Si O O O O O Si O Si O Hf O Hf O O O O O O O O O Hf Hf Hf Hf O O O O O O O Hf Hf Hf O O O O O Hf Hf O O O O Hf O Hf O O O Hf O Hf Hf O Hf O O Hf O O O O Hf Hf Hf O Hf O O O O O Hf O Hf O O O O Te O O O O Dy O O O O O Dy O O Te Te O Te O O Te Te", "tags": "11010011101110000100101101000010011000100000001101111100010111110011101111111111112121212122211211222122222122221212212212121221212111212111122211111111111111111111111", "positions_angstrom": [[9.483, 6.603, 12.004], [5.691, 7.529, 9.567], [6.332, 1.3, 5.255], [4.304, 4.33, 11.969], [5.314, 8.679, 8.462], [4.929, 1.329, 6.109], [5.639, 2.128, 11.293], [8.249, 4.235, 10.593], [2.767, 10.456, 13.31], [9.841, 3.925, 6.982], [6.913, 4.346, 11.472], [10.238, 2.142, 10.18], [0.454, 7.21, 11.649], [1.359, 10.039, 5.502], [8.41, 9.022, 7.449], [3.289, 8.158, 5.682], [5.456, 6.79, 6.478], [9.101, 5.573, 10.863], [3.045, 9.826, 7.695], [9.927, 9.384, 7.02], [4.474, 6.58, 10.04], [8.284, 3.799, 7.444], [3.158, 2.409, 10.656], [3.215, 9.769, 14.679], [10.483, 0.13, 6.147], [10.44, 7.082, 14.598], [7.74, 1.018, 6.029], [6.879, 6.454, 7.173], [4.402, 2.863, 6.189], [0.426, 1.409, 7.017], [0.673, 1.572, 11.366], [3.821, 6.833, 6.461], [3.861, 0.31, 5.418], [5.963, 3.278, 13.747], [2.011, 0.199, 20.517], [8.003, 7.577, 6.844], [0.567, 2.962, 7.408], [3.082, 6.84, 7.939], [0.552, 8.734, 12.22], [7.867, 2.301, 7.016], [8.279, 9.181, 9.041], [9.19, 0.723, 5.276], [6.716, 6.516, 8.792], [3.444, 5.372, 5.835], [4.472, 10.071, 8.468], [1.948, 3.514, 6.834], [1.829, 1.249, 13.641], [4.298, 0.112, 9.967], [2.856, 9.693, 6.064], [10.498, 8.536, 13.786], [9.208, 3.032, 11.083], [3.424, 5.763, 9.137], [6.021, 8.331, 10.923], [0.93, 2.292, 12.786], [8.104, 3.951, 9.036], [0.556, 2.949, 9.026], [3.469, 4.04, 6.784], [9.561, 6.093, 13.554], [7.447, 10.14, 6.811], [1.4, 6.404, 14.789], [5.707, 3.504, 12.197], [4.025, 0.525, 12.471], [2.898, 3.896, 11.292], [2.433, 5.048, 10.227], [3.98, 4.497, 8.289], [5.157, 0.792, 7.642], [2.013, 9.379, 12.353], [9.414, 0.926, 9.518], [4.28, 1.289, 11.056], [7.414, 4.981, 6.748], [8.922, 10.067, 10.257], [8.395, 7.815, 11.945], [7.461, 0.885, 20.673], [9.22, 4.229, 15.878], [8.271, 2.763, 17.24], [5.876, 5.555, 15.509], [0.719, 4.026, 19.868], [9.726, 7.16, 16.046], [7.877, 2.074, 15.264], [10.392, 9.248, 18.407], [6.332, 2.811, 21.105], [8.816, 4.384, 18.403], [2.416, 9.613, 24.736], [6.502, 3.67, 17.214], [2.413, 2.929, 23.211], [0.667, 5.777, 20.73], [5.913, 8.178, 23.216], [9.956, 5.83, 17.602], [4.164, 6.775, 22.73], [7.782, 2.055, 19.112], [9.415, 9.609, 24.741], [7.663, 9.297, 22.924], [2.413, 1.553, 24.683], [2.856, 5.41, 20.251], [4.535, 7.41, 18.704], [4.166, 0.264, 24.308], [7.82, 3.953, 20.247], [0.559, 9.272, 20.336], [2.414, 6.803, 24.686], [0.664, 9.296, 22.921], [0.667, 6.776, 22.73], [9.289, 2.804, 21.162], [0.664, 4.046, 22.918], [5.914, 2.93, 23.211], [7.665, 0.262, 24.309], [2.411, 4.362, 24.737], [7.662, 6.777, 22.73], [5.219, 8.106, 15.951], [4.163, 1.526, 22.727], [7.664, 5.513, 24.31], [0.666, 1.525, 22.725], [9.414, 2.929, 23.21], [9.54, 8.111, 21.118], [5.915, 4.358, 24.74], [5.895, 7.842, 21.145], [4.163, 5.513, 24.312], [7.665, 1.525, 22.726], [2.69, 3.802, 18.85], [0.665, 5.512, 24.308], [9.414, 6.8, 24.684], [3.849, 1.159, 20.608], [4.164, 4.047, 22.923], [2.455, 2.691, 21.147], [9.414, 8.179, 23.215], [2.252, 8.015, 21.013], [4.167, 9.299, 22.919], [9.414, 1.549, 24.679], [0.438, 6.738, 19.062], [2.415, 8.179, 23.214], [3.996, 7.069, 20.49], [0.665, 0.264, 24.307], [2.438, 2.677, 16.405], [7.715, 7.179, 20.546], [9.076, 5.541, 20.84], [5.913, 9.607, 24.745], [6.616, 5.576, 19.866], [9.415, 4.36, 24.738], [9.809, 0.324, 20.602], [4.174, 9.849, 16.401], [8.284, 7.224, 18.359], [0.594, 1.972, 20.544], [5.915, 1.547, 24.678], [7.665, 4.047, 22.921], [5.911, 6.798, 24.686], [6.3, 7.189, 13.377], [6.931, 8.899, 12.459], [5.132, 0.932, 16.198], [10.212, 9.57, 11.119], [4.0, 4.636, 17.658], [7.746, 10.323, 11.334], [5.738, 5.817, 17.756], [10.163, 2.58, 13.742], [1.326, 2.001, 18.607], [7.695, 9.451, 19.521], [1.727, 3.688, 12.424], [4.016, 2.337, 19.103], [4.893, 3.129, 15.907], [3.452, 4.658, 14.946], [5.62, 0.239, 20.632], [8.478, 3.494, 14.24], [1.233, 1.101, 16.916], [9.759, 1.348, 17.221], [4.861, 6.793, 14.575], [1.245, 4.922, 17.166], [2.663, 10.331, 17.58], [8.591, 9.104, 17.892], [1.66, 4.426, 15.324]]}, "structure_after_r2SCAN": {"cell_angstrom": [10.5, 10.5, 30.0], "elements": "Si Si O O O Si O Si Si O O Si O O Si O O O O O O Si O O Si Si Si Si O O O Si O O O O Si O Si O O O O O Si O O O Si O O Si O Si O O Si O O O Si O Si O O O O O Si O Si O Hf O Hf O O O O O O O O O Hf Hf Hf Hf O O O O O O O Hf Hf Hf O O O O O Hf Hf O O O O Hf O Hf O O O Hf O Hf Hf O Hf O O Hf O O O O Hf Hf Hf O Hf O O O O O Hf O Hf O O O O Te O O O O Dy O O O O O Dy O O Te Te O Te O O Te Te", "tags": "11010011101110000100101101000010011000100000001101111100010111110011101111111111112121212122211211222122222122221212212212121221212111212111122211111111111111111111111", "positions_angstrom": [[9.675, 6.61, 11.911], [5.707, 7.536, 9.573], [6.332, 1.3, 5.255], [4.371, 4.334, 11.901], [5.314, 8.679, 8.462], [4.929, 1.329, 6.109], [5.714, 2.176, 11.154], [8.308, 4.25, 10.582], [2.883, 10.48, 13.239], [9.841, 3.925, 6.982], [6.975, 4.406, 11.447], [10.252, 2.13, 10.176], [0.625, 7.228, 11.492], [1.359, 10.039, 5.502], [8.41, 9.022, 7.449], [3.289, 8.158, 5.682], [5.456, 6.79, 6.478], [9.236, 5.544, 10.821], [3.045, 9.826, 7.695], [9.927, 9.384, 7.02], [4.476, 6.602, 10.038], [8.284, 3.799, 7.444], [3.203, 2.428, 10.586], [3.377, 9.768, 14.58], [10.483, 0.13, 6.147], [10.763, 7.068, 14.474], [7.74, 1.018, 6.029], [6.879, 6.454, 7.173], [4.402, 2.863, 6.189], [0.426, 1.409, 7.017], [0.712, 1.572, 11.344], [3.821, 6.833, 6.461], [3.861, 0.31, 5.418], [6.035, 3.236, 13.66], [2.468, 0.282, 20.454], [8.003, 7.577, 6.844], [0.567, 2.962, 7.408], [3.082, 6.84, 7.939], [0.736, 8.75, 12.081], [7.867, 2.301, 7.016], [8.279, 9.181, 9.041], [9.19, 0.723, 5.276], [6.716, 6.516, 8.792], [3.444, 5.372, 5.835], [4.472, 10.071, 8.468], [1.948, 3.514, 6.834], [1.877, 1.218, 13.608], [4.313, 0.106, 9.966], [2.856, 9.693, 6.064], [10.775, 8.52, 13.666], [9.218, 3.013, 11.075], [3.434, 5.772, 9.138], [6.119, 8.296, 10.924], [0.995, 2.282, 12.762], [8.104, 3.951, 9.036], [0.556, 2.949, 9.026], [3.469, 4.04, 6.784], [9.817, 6.109, 13.46], [7.447, 10.14, 6.811], [1.7, 6.333, 14.603], [5.781, 3.511, 12.126], [4.123, 0.646, 12.45], [2.953, 3.9, 11.257], [2.444, 5.057, 10.221], [3.98, 4.497, 8.289], [5.157, 0.792, 7.642], [2.186, 9.434, 12.195], [9.43, 0.925, 9.496], [4.346, 1.335, 10.998], [7.414, 4.981, 6.748], [8.986, 10.052, 10.24], [8.582, 7.816, 11.866], [7.915, 0.997, 20.618], [9.533, 4.348, 15.768], [8.648, 2.899, 17.199], [6.218, 5.473, 15.434], [1.156, 4.129, 19.796], [10.124, 7.216, 15.95], [7.961, 2.329, 15.28], [10.793, 9.386, 18.293], [6.79, 2.925, 21.035], [9.248, 4.513, 18.321], [2.879, 9.713, 24.667], [6.837, 3.712, 17.32], [2.876, 3.029, 23.141], [1.137, 5.881, 20.665], [6.376, 8.278, 23.147], [10.372, 5.989, 17.566], [4.627, 6.874, 22.661], [8.266, 2.153, 19.063], [9.878, 9.709, 24.672], [8.126, 9.396, 22.854], [2.876, 1.653, 24.614], [3.292, 5.498, 20.176], [4.962, 7.503, 18.641], [4.629, 0.364, 24.239], [8.27, 4.067, 20.173], [1.018, 9.342, 20.222], [2.877, 6.903, 24.617], [1.127, 9.396, 22.851], [1.13, 6.876, 22.66], [9.737, 2.896, 21.096], [1.127, 4.146, 22.849], [6.377, 3.03, 23.142], [8.128, 0.362, 24.24], [2.874, 4.461, 24.668], [8.125, 6.876, 22.661], [5.397, 7.978, 15.835], [4.626, 1.625, 22.658], [8.127, 5.613, 24.24], [1.129, 1.624, 22.656], [9.877, 3.029, 23.141], [10.009, 8.211, 21.041], [6.378, 4.458, 24.67], [6.358, 7.942, 21.073], [4.626, 5.613, 24.242], [8.128, 1.625, 22.657], [3.088, 3.85, 18.773], [1.128, 5.612, 24.239], [9.877, 6.9, 24.614], [4.289, 1.247, 20.536], [4.627, 4.147, 22.853], [2.913, 2.793, 21.058], [9.877, 8.279, 23.145], [2.708, 8.093, 20.942], [4.63, 9.399, 22.85], [9.877, 1.649, 24.61], [0.891, 6.88, 19.01], [2.878, 8.279, 23.144], [4.451, 7.142, 20.426], [1.128, 0.364, 24.237], [2.78, 2.725, 16.405], [8.168, 7.273, 20.48], [9.53, 5.644, 20.769], [6.376, 9.707, 24.676], [7.066, 5.689, 19.782], [9.878, 4.459, 24.668], [10.284, 0.4, 20.532], [4.413, 9.787, 16.27], [8.727, 7.377, 18.288], [1.031, 2.053, 20.495], [6.378, 1.647, 24.609], [8.128, 4.147, 22.851], [6.374, 6.898, 24.616], [6.597, 7.059, 13.318], [7.088, 8.811, 12.442], [5.393, 0.856, 16.071], [10.337, 9.57, 11.013], [4.364, 4.721, 17.592], [7.862, 10.293, 11.371], [6.116, 5.874, 17.673], [10.226, 2.599, 13.706], [1.623, 2.034, 18.527], [8.15, 9.597, 19.462], [1.808, 3.667, 12.407], [4.386, 2.36, 18.968], [5.3, 3.104, 15.891], [3.78, 4.627, 14.925], [6.072, 0.363, 20.572], [8.674, 3.661, 14.206], [1.566, 1.134, 16.844], [10.068, 1.423, 17.043], [5.133, 6.636, 14.479], [1.603, 5.012, 17.066], [2.963, 10.316, 17.495], [8.989, 9.256, 17.821], [1.99, 4.399, 15.274]]}, "notes_on_the_results": {"known_limit": "Where our DFT code holds a lanthanide's 4f shell in the core, it uses pslibrary's PAW files with an added f projector. That projector was set by agreement with VASP, so a repeat in VASP isn't wholly independent. "}, "run_times": ["melt and quench of 2 cells with the learned potential PET-MAD, 64 runs (167 atoms): 2,079 to 9,464 s each on 4 vCPUs (AMD EPYC, Intel Xeon).", "r²SCAN relaxation in our DFT code, 127 runs (167 atoms): 166 to 764 s each on 16 vCPUs (AMD EPYC, Intel Xeon).", "HSE06 single point in our DFT code, 4 runs (167 atoms): 463 to 773 s each on 16 vCPUs (AMD EPYC)."]}